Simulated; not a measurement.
{"formula": "YbCr2Al20", "space_group": "Fd-3m", "property": "a calculation that gave no result", "of": {"calculation": "a search for hops in a learned potential", "settings": {"ion": "Al", "by": "vacancy"}}, "method": {"name": "a search for hops in a learned potential, for the crystal as relaxed in r²SCAN", "program": "UPET 0.3.1, and the DFT code"}, "notes": ["The remaining notes are on the crystal's structure and ground state.", "r²SCAN binds trivalent Yb too weakly, by about 0.6 eV for each Yb atom beyond its usual error, and divalent YbCl₂ by 0.4, in our tests against measurement. It also puts Yb's filled 4f levels too high, which narrows the gap of a compound of divalent Yb or closes it.", "r²SCAN can give a metal moments that are too large, or that the real one lacks, and can choose the wrong order."], "structure": {"origin_choice": 2, "cell": {"a": 14.33}, "sites": [["Yb", "8a", 0.125, 0.125, 0.125], ["Cr", "16d", 0.5, 0.5, 0.5], ["Al", "16c", 0, 0, 0], ["Al", "48f", 0.4882, 0.125, 0.125], ["Al", "96g", 0.0587, 0.0587, 0.3257]], "relaxed_in": "r²SCAN", "starting_structure": "a measured one from the Crystallography Open Database"}, "ground_state": {"method": "r²SCAN", "program": "dft", "energy_above_hull_meV_per_atom": 0, "magnetic_order": "ferromagnetic"}, "notes_on_the_results": {"notes": ["No barrier is given for Al by vacancies, since the lowest path that was found between Al's own sites needs a hop of 2.88 Å, while Cr's lie 2.54 Å from them, so that a cycle of jumps through those, which isn't tried, may be lower. So DFT had no sound path to calculate. The search ran in the learned potential PET-OMat, in a supercell of 46 atoms that repeats every 10.1 Å, with the crystal's lattice held. The vacancy and its saddles were then relaxed again in a cell of 276 atoms (17.6 Å), whose energies are given. The vacancy is lowest at Al3. It is 0.12 eV higher at Al2 and 0.14 eV higher at Al1. Energies are counted from the vacancy's lowest form. The vacancy's lowest hops are one from Al3 to Al3, of 2.88 Å along ⟨111⟩, with its saddle at 0.29 eV; one from Al3 to Al3, of 2.69 Å along ⟨110⟩, at 0.38 eV; one from Al3 to Al3, of 2.72 Å along ⟨110⟩, at 0.50 eV; one from Al3 to Al2, of 2.69 Å, at 0.63 eV; one from Al3 to Al1, of 3.07 Å, at 0.66 eV. Of 10 candidate hops, 6 were followed to a saddle. As the potential relaxes them, without DFT, the hops that it followed to a saddle cross the crystal in all three directions at 0.38 eV, which fails a check and may be far off. That figure doesn't count as a value. Every barrier, place, length and energy here, but the perfect crystal's, comes from structures that the learned potential relaxed and DFT didn't. Within one search, any second potential only recalculates the energies, with no atom moved, and its figures aren't given here."]}, "run_times": {"this_calculation": ["The learned potential PET-OMat, relaxations and nudged elastic bands for a vacancy's hops, then single points of the smaller cell in MACE-MPA-0 (45 atoms, at least 6 paths, minima and saddles relaxed again with 275 atoms): 73 s on 16 vCPUs (Intel Xeon)."]}}